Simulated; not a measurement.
{"formula": "Y2Te3", "space_group": "Fddd", "property": "Bader charges", "method": {"name": "r²SCAN+rVV10, with Bader's analysis of the density", "program": "our DFT code", "known_error": "In our tests on over 100 crystals, our DFT code's and VASP's mean charges of an element differed by 0.01 e in the median, and by about 0.3 e at most, in perchlorates, where our DFT code's match a calculation with all the electrons."}, "notes": ["A Bader charge is not an oxidation state: in a salt it's usually smaller, and in an alloy it also counts how the atoms share the space.", "Our own script averages the atoms' charges, and gives any maximum of the density on a bond between two like atoms of a non-metal or metalloid to those atoms.", "The values leave out spin–orbit coupling.", "The remaining notes are on the crystal's structure and ground state.", "Without spin–orbit coupling, a narrow gap in r²SCAN+rVV10 of a compound of Sb, Te, Hg or Tl can be too wide as well as too narrow.", "With spin–orbit coupling a gap in r²SCAN+rVV10 is usually too narrow, so it needn't be nearer the real one than the gap without."], "caution": "The crystal's structure or ground state is in some doubt; see the notes after the results.", "values": {"mean_charges_e": {"Y": 1.86, "Te": -1.24}, "mean_basin_volumes_Å3": {"Y": 16.3, "Te": 46.7}}, "structure": {"origin_choice": 2, "cell": {"a": 8.683, "b": 12.256, "c": 26.016}, "sites": [["Y", "16g", 0.125, 0.125, 0.042], ["Y", "16g", 0.125, 0.125, 0.3755], ["Te", "16e", 0.3774, 0.125, 0.125], ["Te", "32h", 0.1242, 0.3757, 0.2081]], "relaxed_in": "r²SCAN+rVV10", "starting_structure": "a calculated one from the Materials Project"}, "ground_state": {"method": "r²SCAN+rVV10", "program": "our DFT code", "energy_above_hull_meV_per_atom": 0, "magnetic_order": "none"}, "notes_on_the_results": {"notes": ["The remaining notes are on the crystal's structure and ground state.", "The ground state's band edges weren't searched for again with spin–orbit coupling, so its gap with that may be too wide."]}, "run_times": {"this_property": ["Our DFT code, r²SCAN+rVV10 single point with Bader charges (20 atoms, 75 k-points): 22 s on 16 vCPUs (AMD EPYC)."]}}